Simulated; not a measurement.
{"property": "binding of a point defect to a dislocation", "host": "SiC", "host_structure": "4H", "dislocation": "basal 90° Shockley partial", "burgers_vector": "1/3⟨1-100⟩, 1.78 Å long", "line": "⟨11-20⟩", "glide_plane": "(0001)", "core": "C core", "form": "glide set, with the double-period reconstruction", "defect": "Sn in place of Si", "series": ["Substitutes for Si, and its vacancy, at the basal 90° Shockley partial (C core; double period) in 4H-SiC, by defect", "Sn in place of Si at the dislocations of 4H-SiC, by dislocation"], "definition": "The defect's energy in the perfect crystal less that at its best place found at the core, each over the same cell without it, so that a positive value means attraction. The defect is defined by the atoms added and removed, and may take any shape. The main value has the Fermi level at the middle of each method's own gap, and on each side the charge that HSE06 makes stable there, among those found. The cores' own bands keep their filling.", "cell": "A periodic cell of 896 atoms, 12.3 Å long along the line, has two straight dislocations of opposite sign, joined by a ribbon of single Shockley stacking fault. Each lies 19 Å from the nearest other, and the cell was strained to cancel its mean stress, except along the line. The two cores are chemically unlike. One dislocation takes the defect.", "method": "Plane-wave PAW DFT in our DFT code, at 0 K, with no vibrations or spin–orbit coupling. Every run has a cutoff of 330 eV (the middle of its fade, and below the program's default for many elements) and Gaussian smearing of 0.01 eV. r²SCAN relaxed the structures, at its own lattice. The values in HSE06 and a dielectric-dependent r²SCAN hybrid (15.1% exact exchange, which is 1/ε∞ in r²SCAN) are single points on those. Each supercell's energy follows our DFT code's search for lower electronic states, magnetic ones included. The reference is a perfect supercell of 896 atoms with the same length along the line. Forces are under 0.02 eV/Å, at the k-point (¼, ¼, ¼). Charged cells have Kumagai and Oba's correction, with r²SCAN's static permittivity (a mean of 10.0), and the two cells are aligned by the potential at the atoms farthest from the cores. A charge counts only where our own test finds its carriers bound to the defect, and not spread through the cell or along a core. A carrier that only a hybrid's own relaxation would trap is missed.", "search": "At the core the learned potential PET-MAD made 64 relaxations, from unlike sites and from random leaps. At each charge of the main search another learned potential relaxed 44 starts. DFT relaxed 20 structures: the lowest of those and some sites picked for their strain or bonding, and at other charges its own lowest and some with a bond opened. The perfect crystal was searched likewise, with 6 in DFT.", "known_errors": "This kind of calculation missed its small check against measurements. In Si, r²SCAN binds neutral O 44% and neutral B 90% more strongly than measured, and neutral Au 53% more weakly, though measurements average over sites. A weaker check of sites, mostly against images of nitride alloys, passed with 9 of 10: in eight cases in GaN, AlN and diamond (four from one experiment) r²SCAN puts the solute on the observed side of the core, as its size alone would, and in GaN it picks the dislocation that gathers more Al, but not the one that gathers more Mg. Binding energies in other hosts, and the charge levels, are unchecked. In 15 repeats, a cell with 1.8 times the atoms changed r²SCAN's binding by 0.025 eV (3%) on average, and by up to 0.08 eV (20%) for a charged dopant in GaAs. In 5, a longer line changed it by 0.016 eV (1%) on average. In 29 random cases, two searches from different seeds, one twice as wide and neither with exchanges of atoms, gave main values within 0.05 eV in 25. For a vacancy and an interstitial in SiC they differed by 0.6 and 0.7 eV (19 and 66%). In 6 cases the energy at some charge differed by over 0.1 eV, so the other charges and the levels are less sure. On 67 bindings in 14 semiconductors, r²SCAN in VASP differed by 0.024 eV (2%) on average, and at most by 0.18 eV (43%), for Cu in InP. That leaves out five in which VASP ended in another spin state, and those in which it gave no value. In 58 tests of r²SCAN, PBEsol and RPBE on small cells, these settings gave forces within 0.5% of those at 600 eV with the default cores.", "charge": {"at_the_core": 0, "in_the_perfect_crystal": 0}, "binding_energy_eV": {"r²SCAN": 0.98, "HSE06": 0.96, "dielectric-dependent r²SCAN hybrid": 1.0}, "agreement": "All find attraction. They span 0.04 eV, or 4% of their mean size.", "by_charge": {"+2": {"r²SCAN at the core": "leaves holes in a band", "r²SCAN in the perfect crystal": "leaves holes in a band"}, "0": {"r²SCAN at the core": "4 C at 2.11–2.16 Å, 0.0 μB", "r²SCAN in the perfect crystal": "4 C at 2.09 Å, 0.0 μB", "binding_eV": {"r²SCAN": 0.98, "HSE06": 0.96}}, "−1": {"r²SCAN at the core": "4 C at 2.11–2.18 Å, 1.0 μB, but not stable while the clean core is neutral, so the core itself may hold these carriers", "r²SCAN in the perfect crystal": "not calculated"}, "−2": {"r²SCAN at the core": "4 C at 2.05–2.36 Å, 0.0 μB, but not stable while the clean core is neutral, so the core itself may hold these carriers", "r²SCAN in the perfect crystal": "leaves electrons in a band"}}, "charge_levels": {"about": "Transitions between the charges that count, in eV above the perfect crystal's valence edge, so with no shallow, hydrogen-like ones. HSE06 has only the charges that r²SCAN makes stable in or near its gap, at the core or in the crystal. The core's are given only within the window in which the clean core stays neutral, as judged by the clean array's bands and by opening a bond to trap two carriers.", "r²SCAN": {"crystal's_gap": 2.61, "in_the_perfect_crystal": "none found", "window": [0.48, 2.4], "at_the_core": "none found", "binding_eV_with_the_Fermi_level_at_the_window's_ends": [0.98, 0.98]}, "HSE06": {"crystal's_gap": 3.14, "in_the_perfect_crystal": "none found", "window": [0.49, 2.91], "at_the_core": "none found", "binding_eV_with_the_Fermi_level_at_the_window's_ends": [0.96, 0.96]}}, "by_place": {"about": "r²SCAN's binding at each unlike place that it relaxed, with the charge 0 there and in the perfect crystal. The crystal has hexagonal and cubic sites, and the reference is the lower, so a place of the other sort includes their difference.", "columns": ["x from the core's middle (Å)", "y", "the clean site's volume (% over the crystal's)", "nearest atoms", "binding (eV)"], "rows": [[1.8, 3.1, 6.5, "4 C at 2.11–2.16 Å", 0.98], [-1.0, 3.1, 5.3, "4 C at 2.09–2.15 Å", 0.81], [2.9, 0.6, 7.4, "4 C at 2.06–2.17 Å", 0.65], [0.5, 0.6, 5.9, "4 C at 2.06–2.21 Å", 0.6], [-0.3, 0.6, 5.9, "4 C at 2.06–2.28 Å", 0.33], [6.2, -9.4, 0.2, "4 C at 2.08 Å", -0.14, "between the dislocations"], [2.6, -1.9, -5.8, "4 C at 2.05–2.09 Å", -0.69]]}, "structures_in_r²SCAN": {"about": "Of the main states. Atoms are given in Å from the guest, with z along the line, and at the core y normal to (0001). The crystal's nearest neighbours are 1.89 Å apart. A Löwdin charge depends on its basis, and suits only a comparison of the two places.", "clean_core": {"period_ang": 6.16, "in_6.16_ang_of_line": {"rings_of_3_4_5_or_7_atoms": {"5": 4, "7": 8}, "atoms_without_their_four_usual_neighbours": {"C bonded to 1 C and 3 Si": 4}}, "shortest_and_longest_bonds_ang": {"Si–C": [1.82, 2.0], "C–C": [1.68, 1.69]}, "least_and_greatest_bond_angle_deg": [92, 136]}, "at_the_core": {"ang_from_the_core's_middle": 3.5, "side": "away from the extra half-plane (stretched)", "clean_site's_Voronoi_volume_percent_over_the_crystal's": 6.5, "clean_site's_neighbours": {"C": 4}, "electron's_potential_energy_at_the_clean_site_over_the_far_atoms'_eV": -0.34, "nearest_atoms": "4 C at 2.11–2.16 Å", "ang_off_its_site": 0.06, "host_atoms_that_moved_over_0.3_bonds": 0, "Lowdin_charge_e": 1.1, "moment_added_to_the_cell_muB": 0.0, "atoms": ["Sn 0.00 0.00 0.00", "C 1.13 -0.59 -1.68", "C 1.16 -0.59 1.68", "C 0.02 2.15 -0.01", "C -2.06 -0.63 -0.12", "Si 0.13 0.10 3.09", "Si 1.23 -2.46 -1.47", "Si -2.74 0.06 1.49", "Si 0.13 0.10 -3.14", "C 0.41 -3.17 0.22", "Si -0.88 2.67 1.54", "Si -0.88 2.67 -1.57", "Si -2.76 0.06 -1.67", "Si 1.83 2.68 0.00", "Si 2.86 0.13 -1.55", "Si 1.38 -2.45 1.64", "Si 2.87 0.14 1.56"]}, "in_the_perfect_crystal": {"nearest_atoms": "4 C at 2.09 Å", "ang_off_its_site": 0.0, "host_atoms_that_moved_over_0.3_bonds": 0, "Lowdin_charge_e": 1.09, "moment_added_to_the_cell_muB": 0.0, "relaxation_volume_from_the_cell's_pressure_ang3": 9.6, "atoms": ["Sn 0.00 0.00 0.00", "C -0.99 -0.70 -1.70", "C -0.99 -0.70 1.70", "C 1.97 -0.70 0.00", "C 0.00 2.09 0.00", "Si -0.02 -0.01 -3.12", "Si -0.02 -0.01 3.12", "Si 2.71 -0.01 -1.55", "Si 2.71 -0.01 1.55", "Si -2.70 -0.01 -1.57", "Si -2.70 -0.01 1.57", "Si 1.80 2.56 0.00", "Si -0.90 2.57 -1.56", "Si -0.90 2.57 1.56", "Si 1.81 -2.56 0.00", "Si -0.91 -2.56 1.57", "Si -0.91 -2.56 -1.57"]}}, "run_times": ["r²SCAN relaxation of the host alone in the dipole's cell, with a search for lower electronic states, in our DFT code (896 atoms): 516 s on 32 vCPUs (AMD EPYC).", "a search of a defect's sites and shapes, with the learned potential PET-MAD, 2 runs (896 atoms): 205 to 229 s each on 16 vCPUs (AMD EPYC).", "r²SCAN relaxation of the defect in the dipole's cell, with a search for lower electronic states, in our DFT code, 20 runs (896 atoms): 32 to 80 s each on one H100.", "relaxations with a learned potential, and not DFT, 7 runs (896 atoms): 6 to 14 s each on one shared H100.", "r²SCAN relaxation of the host after the guest has left, in the dipole's cell, with a search for lower electronic states, in our DFT code, 2 runs (896 atoms): 34 to 41 s each on one H100.", "HSE06 single point of the defect in the dipole's cell, with a search for lower electronic states, in our DFT code, 2 runs (896 atoms): 65 to 72 s each on one H100.", "HSE06 single point of the host alone in the dipole's cell, with a search for lower electronic states, in our DFT code (896 atoms): 58 s on one H200.", "r²SCAN relaxation of carriers that the clean core traps, in the dipole's cell, with a search for lower electronic states, in our DFT code, 2 runs (896 atoms): 707 to 1,144 s each on 32 vCPUs (AMD EPYC).", "HSE06 single point of carriers that the clean core traps, in the dipole's cell, with a search for lower electronic states, in our DFT code (896 atoms): 91 s on one H200.", "dielectric-dependent r²SCAN hybrid single point of the defect in the dipole's cell, with a search for lower electronic states, in our DFT code (896 atoms): 87 s on one H100.", "dielectric-dependent r²SCAN hybrid single point of the host alone in the dipole's cell, with a search for lower electronic states, in our DFT code (896 atoms): 86 s on one H100.", "r²SCAN relaxation of the host alone in the perfect supercell, with a search for lower electronic states, in our DFT code (896 atoms): 455 s on 32 vCPUs (AMD EPYC).", "r²SCAN relaxation of the defect in the perfect supercell, with a search for lower electronic states, in our DFT code, 6 runs (896 atoms): 32 to 41 s each on one H100.", "HSE06 single point of the defect in the perfect supercell, with a search for lower electronic states, in our DFT code (896 atoms): 72 s on one H100.", "HSE06 single point of the host alone in the perfect supercell, with a search for lower electronic states, in our DFT code (896 atoms): 61 s on one H200.", "dielectric-dependent r²SCAN hybrid single point of the defect in the perfect supercell, with a search for lower electronic states, in our DFT code (896 atoms): 118 s on one H100.", "dielectric-dependent r²SCAN hybrid single point of the host alone in the perfect supercell, with a search for lower electronic states, in our DFT code (896 atoms): 88 s on one H100."]}